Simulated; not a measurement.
{"formula": "CaPt3Ga2", "space_group": "P6/mmm", "property": "Bader charges", "method": {"name": "r²SCAN, with Bader's analysis of the density", "program": "our DFT code", "known_error": "In our tests on over 100 crystals, our DFT code's and VASP's mean charges of an element differed by 0.01 e in the median, and by about 0.3 e at most, in perchlorates, where our DFT code's match a calculation with all the electrons."}, "notes": ["A Bader charge is not an oxidation state: in a salt it's usually smaller, and in an alloy it also counts how the atoms share the space.", "Our own script averages the atoms' charges, and gives any maximum of the density on a bond between two like atoms of a non-metal or metalloid to those atoms.", "Electrons between the atoms, as in an electride, count as an atom's unless the density has a maximum there.", "The values leave out spin–orbit coupling."], "values": {"mean_charges_e": {"Ca": 1.49, "Pt": -0.9, "Ga": 0.6}, "mean_basin_volumes_Å3": {"Ca": 13.9, "Pt": 22.5, "Ga": 12.7}}, "structure": {"cell": {"a": 5.597, "c": 3.936}, "sites": [["Ca", "1a", 0, 0, 0], ["Pt", "3g", 0.5, 0, 0.5], ["Ga", "2c", "1/3", "2/3", 0]], "relaxed_in": "r²SCAN", "starting_structure": "a calculated one from the Open Quantum Materials Database"}, "ground_state": {"method": "r²SCAN", "program": "our DFT code", "energy_above_hull_meV_per_atom": 0, "magnetic_order": "none"}, "run_times": {"this_property": ["Our DFT code, r²SCAN single point with Bader charges (6 atoms, 1,053 k-points): 14 s on 4 vCPUs (AMD EPYC)."]}}